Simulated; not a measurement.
{"formula": "ZrAuGe", "space_group": "Pnma", "property": "orbital make-up of the electronic states", "method": {"name": "r²SCAN, with Löwdin's projections of the states", "program": "our DFT code", "known_error": "In our tests on 61 crystals, our DFT code and VASP agreed within 0.05 eV on a centre and 1 point on a share nine times in ten, but another choice of orbitals often changes a share by 10 to 60% of itself, and typically moves a centre by 0.1 eV, or by 0.3 for an early metal's d and 0.7 for a metal's p."}, "notes": ["Our DFT code projects the states on free atoms' orbitals, made orthogonal by Löwdin's method, and our own script averages over energy, so counts and shares are approximate.", "A shell's centre is the mean energy of the middle 80% of its filled states, over all its element's atoms, and its marks are the means around their 10% and 90% points. Its count includes its share of the bonds, so a formally empty shell has one too.", "Energies are from the Fermi level, and states are counted down to −12 eV, or −17 for Zr 4d, Ge 4s and Ge 4p. A shell may have gaps between its marks, so its centre is a mean and needn't be a level. Weight in a distant band can pull a mark far out, and the centre too.", "Densities of states are of both spins, and are converged to about 5%, except beside narrow peaks and in dips. Those at the Fermi level are averaged over about 0.1 eV, so beside a steep edge they take in its tail.", "The rest of the states lies in shells that aren't named, such as most elements' outer s, or in no orbital, as between the atoms. Most metals' empty p shells aren't projected on, so their neighbours' counts and shares take in part of that weight.", "These states are calculated without spin–orbit coupling, which would split Au 5d."], "structure": {"cell": {"a": 6.724, "b": 4.133, "c": 7.862}, "sites": [["Zr", "4c", 0.0167, 0.25, 0.1873], ["Au", "4c", 0.1702, 0.25, 0.5767], ["Ge", "4c", 0.2669, 0.25, 0.8917]], "relaxed_in": "r²SCAN", "starting_structure": "a calculated one from the Alexandria database"}, "values": {"filled_shells": {"Zr 4d": {"electrons_per_atom": 3.2, "centre_eV": -2.41, "lower_mark_eV": -7.1, "upper_mark_eV": -0.3}, "Au 5d": {"electrons_per_atom": 9.5, "centre_eV": -5.83, "lower_mark_eV": -7.0, "upper_mark_eV": -3.9}, "Ge 4s": {"electrons_per_atom": 1.4, "centre_eV": -9.73, "lower_mark_eV": -11.2, "upper_mark_eV": -4.0}, "Ge 4p": {"electrons_per_atom": 3.2, "centre_eV": -3.93, "lower_mark_eV": -7.1, "upper_mark_eV": -1.4}}, "states_at_the_fermi_level_per_eV_per_atom": 0.4, "mean_states_per_eV_per_atom_in_ranges_from_the_fermi_level": {"−1.5 to 0 eV": 0.44, "−0.3 to 0 eV": 0.47, "0 to 0.3 eV": 0.36, "0 to 1.5 eV": 0.5}, "shares_at_the_fermi_level_percent": {"Zr 4d": 71, "Ge 4p": 10, "Au 5d": 9, "Ge 4s": 1, "the rest": 9}, "states_at_the_fermi_level_per_eV_per_atom_of_its_element": {"Zr 4d": 0.86, "Au 5d": 0.1, "Ge 4s": 0.014, "Ge 4p": 0.12}}, "ground_state": {"method": "r²SCAN", "program": "our DFT code", "energy_above_hull_meV_per_atom": 38, "magnetic_order": "none"}, "notes_on_the_results": {"notes": ["Within 1.5 eV of the Fermi level the density of states, per eV and atom and averaged over about 0.1 eV, is highest (0.99) at the upper end of that range. Within 1.5 eV of the Fermi level it is lowest (0.25) at +0.80 eV."]}, "run_times": {"this_property": ["Our DFT code, r²SCAN single point with density of states (12 atoms, 270 k-points, 1,440-point k-mesh for the density of states): 22 s on 16 vCPUs (AMD EPYC)."]}}